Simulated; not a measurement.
{"material": "amorphous Zn₅₈Ga₂₄Mg₁₈ oxide", "nominal_atomic_percent": {"Ga": 11.32, "Mg": 8.49, "O": 52.83, "Zn": 27.36}, "how_its_cells_were_made": "The learned potential PET-MAD-S 1.6 cooled 6 melts of about 101 atoms (starting temperature 2600 to 3500 K) at 58 to 76 K/ps, with its pressure corrected to DFT's, to 45% of their starting temperature, and then to 300 K in a few ps. VASP, in r²SCAN+rVV10 without spin, then relaxed each glass's atoms and volume at 0 K. Springs kept the hot anions from pairing. So fast a quench leaves more disorder than a real glass has, and the composition may really crystallise or unmix.", "cell": "Number 2 of 6. One cell's values scatter about the glass's.", "atoms_in_the_cell": {"Ga": 12, "Mg": 8, "O": 54, "Zn": 28}, "structure": {"method": "A learned potential's quench, last relaxed in r²SCAN+rVV10 by our DFT code.", "cubic_cell_side_angstrom": 10.733, "positions_angstrom": {"Ga": [[2.26, 9.04, 9.48], [7.68, 8.63, 8.4], [7.14, 1.05, 8.61], [9.47, 2.92, 7.97], [6.31, 8.58, 0.73], [9.23, 2.88, 4.89], [8.34, 10.66, 6.02], [2.5, 6.76, 7.9], [7.01, 8.04, 5.46], [5.09, 1.01, 5.19], [9.79, 0.54, 9.9], [8.79, 6.24, 1.19]], "Mg": [[2.59, 9.4, 6.48], [0.52, 5.08, 9.95], [8.85, 5.79, 6.89], [9.47, 3.7, 1.8], [6.91, 10.39, 3.32], [9.51, 6.78, 4.19], [6.51, 3.56, 6.56], [4.9, 9.31, 8.46]], "O": [[8.12, 10.36, 7.86], [0.45, 3.74, 0.7], [4.06, 5.51, 7.6], [1.8, 1.99, 5.8], [2.51, 5.42, 10.68], [5.27, 5.39, 10.02], [6.8, 0.36, 5.22], [10.53, 6.5, 5.86], [7.85, 7.75, 1.36], [3.62, 7.74, 9.13], [2.47, 6.25, 2.68], [7.09, 5.14, 7.65], [9.02, 7.43, 8.15], [9.56, 1.17, 5.55], [7.83, 6.41, 5.19], [10.55, 1.45, 8.43], [6.22, 8.17, 7.16], [6.34, 8.45, 9.64], [6.81, 10.24, 1.34], [9.02, 5.44, 2.84], [10.45, 6.6, 0.38], [5.42, 2.4, 0.46], [2.68, 7.47, 6.14], [2.94, 1.08, 0.61], [1.02, 8.11, 8.41], [2.93, 3.31, 2.77], [1.69, 8.88, 0.46], [8.21, 1.48, 10.03], [5.48, 0.44, 8.8], [7.72, 2.41, 7.56], [10.46, 2.95, 3.51], [2.1, 4.86, 5.13], [5.88, 4.38, 2.56], [3.72, 10.54, 5.36], [1.46, 5.31, 8.23], [4.76, 7.87, 1.37], [0.73, 9.79, 5.93], [8.01, 4.71, 0.47], [2.91, 2.66, 9.02], [0.27, 7.8, 3.38], [5.3, 1.28, 3.33], [9.65, 4.46, 8.9], [9.03, 10.24, 3.05], [0.1, 0.94, 0.62], [4.85, 2.53, 6.22], [7.49, 3.49, 4.81], [8.74, 8.91, 5.59], [3.02, 10.17, 8.28], [9.34, 9.5, 10.2], [6.2, 8.68, 3.97], [9.84, 3.85, 6.36], [1.07, 0.18, 3.14], [5.01, 6.04, 4.38], [8.24, 2.16, 2.19]], "Zn": [[10.47, 8.24, 6.76], [4.22, 1.41, 9.85], [4.9, 7.55, 3.21], [1.55, 3.24, 4.21], [4.05, 4.84, 3.18], [0.44, 0.85, 6.67], [8.82, 9.49, 1.33], [3.94, 6.68, 0.14], [3.54, 4.48, 9.26], [3.16, 2.39, 7.13], [4.1, 1.94, 1.93], [10.57, 9.58, 4.1], [1.49, 2.28, 10.65], [10.26, 7.87, 9.66], [7.06, 5.29, 3.84], [0.76, 4.87, 6.53], [1.92, 4.62, 1.63], [3.78, 5.71, 5.76], [1.18, 7.39, 1.66], [5.68, 6.37, 8.27], [7.04, 1.38, 0.83], [1.65, 10.56, 1.35], [10.03, 1.15, 2.56], [7.8, 4.78, 9.35], [1.58, 6.74, 4.5], [2.24, 0.56, 4.49], [6.02, 4.27, 0.65], [6.66, 2.67, 3.22]]}}, "density": {"method": "The volume that VASP's r²SCAN+rVV10 gave after the learned potential's quench.", "known_error": "It was 4% from the measured density (root mean square) in 45 oxide glasses and dense films.", "g_per_cm3": 5.0}, "thermal_conductivity": {"method": "Calculated by the harmonic theory of Allen and Feldman, in r²SCAN+rVV10 without spin, by our plane-wave PAW DFT code. That relaxed the cell's atoms again at its volume, to 0.003 eV/Å, and found its force constants by perturbation theory, at 500 eV and Γ. They were interpolated to 4×4×4 wavevectors, with the long-ranged forces of the Born charges. A mode's diffusivity sums its couplings to the others by the heat flux, and we gave that sum's delta function a Gaussian's standard deviation of 1 meV, which is four spacings of the lower half of the modes. The modes have Bose–Einstein statistics, and the structure is frozen at every temperature. Anharmonicity, the long free paths of sound waves, any electrons' heat and a film's interfaces are left out.", "known_error": "It usually reads low, and it failed its check on films. For about 55 bulk oxide glasses at room temperature, it gave a median 0.8 of the measured value, and 0.65 to 1.1 for eight in ten. About a quarter of those were measured as diffusivities, which we multiplied by our own heat capacities. For 19 oxide and nitride films the median was 0.8 too, but that range was 0.5 to 1.6, and it predicted the changes between one laboratory's films no better than assuming none. In–Zn and In–Ga–Zn oxides read 0.45 to 0.75, and no oxide of Hf or Zr could be checked. Other temperatures are nearly unchecked, and the cold values can be much lower still, as Si₃N₄'s was at 100 K.", "at_300_k_w_per_m_k": 0.811, "along_x_y_and_z_at_300_k_w_per_m_k": [0.81, 0.737, 0.885], "by_temperature_w_per_m_k": {"100 K": 0.473, "150 K": 0.613, "200 K": 0.705, "250 K": 0.768, "300 K": 0.811, "400 K": 0.862, "500 K": 0.89, "600 K": 0.907}}, "dielectric_response": {"method": "Perturbation theory in r²SCAN+rVV10 by our DFT code, on a shifted 2×2×2 mesh, with the ions' part from the harmonic modes at Γ. One soft mode can dominate that part in a cell.", "known_error": "These weren't themselves checked against measurements. In 356 oxide cells both constants were a median 2% above those of a method in VASP, whose static constant erred by about 25% against measured oxides. That one was 1.6 to 1.8 times too high for five of nine films with much La or Zr, and only 0.4 to 0.6 of the four highest measured constants, those of Nb₂O₅, SrTa₂O₆, LaLuO₃ and a bismuth borate.", "electronic_dielectric_constant": 3.74, "static_dielectric_constant": 11.2, "mean_born_charges_e": {"Ga": 2.75, "Mg": 2.06, "O": -1.98, "Zn": 2.04}}, "run_times": ["r²SCAN+rVV10 relaxation, perturbation theory with a field and Allen–Feldman sums in our DFT code (102 atoms): 633 s on 16 vCPUs (AMD EPYC)."]}